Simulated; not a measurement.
{"material": "amorphous Fe₇₁Ta₁₇B₁₂", "nominal_atomic_percent": {"B": 12.0, "Fe": 71.0, "Ta": 17.0}, "how_its_cells_were_made": "The learned potential PET-OMat-S 1.0 cooled 4 melts of about 100 atoms (starting temperature 3300 to 4100 K) at 92 to 110 K/ps, with its pressure corrected to DFT's, to 45% of their starting temperature, and then to 300 K in a few ps. VASP, in r²SCAN at one k-point, with collinear spin from a ferromagnetic start, then relaxed each glass's atoms and volume at 0 K. So fast a quench leaves more disorder than a real glass has, and the composition may really crystallise or unmix.", "cell": "Number 1 of 4. One cell's values scatter about the glass's.", "atoms_in_the_cell": {"B": 12, "Fe": 69, "Ta": 16}, "structure": {"method": "A learned potential's quench, relaxed in r²SCAN by VASP.", "cubic_cell_side_angstrom": 10.561, "positions_angstrom": {"B": [[5.44, 9.91, 1.69], [3.03, 2.93, 9.92], [3.51, 6.63, 1.15], [2.17, 6.33, 4.2], [1.31, 5.12, 6.64], [1.47, 0.46, 0.97], [8.75, 3.77, 1.8], [3.9, 4.55, 7.4], [0.56, 1.99, 7.83], [4.83, 7.12, 0.14], [8.04, 0.9, 10.43], [5.42, 2.0, 5.34]], "Fe": [[1.35, 1.67, 9.72], [1.42, 4.12, 10.56], [0.93, 9.05, 1.51], [6.01, 7.78, 1.83], [7.4, 9.7, 0.78], [8.86, 4.87, 3.69], [8.53, 9.65, 9.23], [2.25, 0.63, 7.33], [4.95, 9.4, 10.25], [0.25, 3.66, 2.36], [3.93, 1.03, 9.36], [2.26, 9.45, 5.42], [0.41, 8.46, 9.62], [10.04, 2.45, 0.42], [1.39, 6.7, 0.75], [0.25, 9.23, 3.96], [6.02, 1.12, 0.5], [2.15, 8.03, 3.26], [7.34, 2.85, 4.7], [3.05, 7.74, 9.62], [6.18, 5.38, 9.87], [3.44, 2.8, 6.16], [8.55, 5.79, 9.23], [8.47, 8.64, 5.08], [0.9, 0.93, 5.1], [8.41, 10.39, 6.94], [6.25, 10.43, 5.56], [0.77, 4.84, 4.45], [0.85, 7.08, 5.7], [9.07, 1.57, 8.81], [7.86, 6.3, 5.83], [2.18, 3.54, 8.12], [4.18, 6.66, 3.38], [9.89, 5.01, 0.56], [9.78, 4.94, 6.25], [9.42, 2.11, 6.52], [5.58, 3.85, 6.22], [3.54, 8.64, 1.38], [3.55, 7.44, 5.52], [9.17, 9.38, 2.41], [6.87, 8.54, 7.13], [3.66, 0.51, 1.11], [7.67, 5.62, 1.38], [5.23, 5.47, 1.57], [10.15, 3.68, 8.7], [2.11, 2.63, 3.88], [6.75, 3.58, 2.35], [6.47, 0.22, 8.76], [7.03, 1.81, 6.87], [8.08, 7.24, 3.19], [4.75, 1.1, 7.15], [9.91, 2.76, 4.32], [2.09, 2.33, 1.49], [7.01, 9.6, 3.27], [10.05, 10.55, 0.28], [0.2, 0.92, 2.65], [0.06, 6.71, 2.98], [3.12, 4.97, 5.4], [8.73, 0.52, 4.59], [1.68, 8.5, 7.62], [6.05, 7.83, 5.04], [4.46, 3.49, 3.83], [10.53, 9.59, 6.19], [2.21, 9.96, 9.77], [0.13, 10.47, 8.29], [2.32, 0.08, 3.07], [2.85, 6.34, 7.48], [3.71, 0.75, 5.01], [1.03, 3.13, 6.15]], "Ta": [[6.2, 5.42, 4.12], [9.23, 7.57, 0.52], [4.43, 9.26, 3.75], [6.74, 7.79, 9.52], [9.35, 7.77, 7.6], [4.33, 9.15, 7.54], [2.54, 4.96, 2.39], [7.76, 4.11, 7.52], [4.59, 3.12, 1.02], [5.62, 1.24, 3.15], [0.69, 6.0, 8.8], [7.66, 3.31, 10.35], [8.35, 1.46, 2.18], [5.21, 3.15, 8.69], [5.49, 6.2, 7.33], [3.59, 5.26, 9.77]]}}, "density": {"method": "The volume that VASP's r²SCAN gave after the learned potential's quench.", "known_error": "Against 31 measured amorphous metals it was 3% high on average, and its root-mean-square error in a change was 9%.", "g_per_cm3": 9.7}}